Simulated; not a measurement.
{"formula": "Bi2MnTe4", "space_group": "R-3m", "property": "the optical frequencies, with the atoms that move in each", "method": {"name": "lattice dynamics at Γ, starting from the crystal as relaxed in SCAN", "program": "VASP 6.6.1", "run_in": "SCAN", "as_run": ["VASP calculated the vibrations at Γ from displacements in SCAN, for the relaxed crystal, in its magnetic order and averaged over that order's domains."], "in_general": "The harmonic frequencies at the zone centre of the primitive cell are calculated in the ground state's own method and magnetic order, for a metal or an insulator. They leave out the longitudinal shift, anharmonicity and the rest of the zone, so they can't show that a crystal is stable. Against 15 or more crystals' measurements, r²SCAN's and HSE06's highest frequency was typically 2 or 3% off, more if soft. Our DFT code gives the force constants, or VASP the forces on displaced atoms, from which our own scripts take them. The scripts impose the crystal's symmetry and the acoustic sum rule, and find the modes."}, "notes": ["VASP calculated the vibrations at Γ from displacements in SCAN, for the relaxed crystal, in its magnetic order and averaged over that order's domains."], "values": {"lowest_optical_vibration_at_Γ_in_cm⁻¹": 26, "highest_vibration_at_Γ_without_the_longitudinal_shift_in_cm⁻¹": 149}, "structure": {"cell": {"a": 4.313, "c": 41.878}, "sites": [["Bi", "6c", 0, 0, 0.4209], ["Mn", "3a", 0, 0, 0], ["Te", "6c", 0, 0, 0.129], ["Te", "6c", 0, 0, 0.2971]], "relaxed_in": "SCAN", "starting_structure": "a measured one from the Crystallography Open Database"}, "notes_on_the_results": {"notes": ["Optical vibrations at Γ in cm⁻¹, each with the element that has the largest share of its kinetic energy: 26 (×2, 68% Bi), 45 (53% Bi), 49 (×2, 54% Te), 66 (×2, 85% Te), 82 (79% Te), 91 (×2, 59% Te), 105 (×2, 83% Te), 114 (100% Te), 124 (×2, 60% Mn), 131 (50% Mn), 146 (54% Te), 149 (39% Mn). In a polar crystal these are the transverse frequencies.", "Each element's frequency in cm⁻¹, if one of its atoms moved in every primitive cell, all in step, with the other atoms held, as a root mean square over sites and directions: Bi 74, Mn 116 and Te 88. The root mean square of all the frequencies at Γ, with the three acoustic ones as zero, is 89 cm⁻¹."]}, "run_times": {"this_calculation": ["VASP, SCAN forces in one displaced cell for Γ phonons, 16 runs (14 atoms, 100 k-points, spin-polarised): 24 to 65 min each on 16 vCPUs, summing to 11 h."]}}